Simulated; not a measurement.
{"formula": "SiO2", "space_group": "C2/c", "property": "point defect", "of": {"defect": "interstitial Si"}, "method": {"name": "HSE06 supercell at one k-point, with the atoms held where r²SCAN left them after a search in PBEsol, and corrected for its size", "program": "VASP 6.6.1, with our DFT code for the band gap and the permittivities, and pydefect 0.10.1 for the correction", "known_error": "This sort of defect wasn't checked systematically, but donors' levels deeper than 0.1 eV were 0.3 eV from measured ones on average, and anion vacancies' 0.5 eV."}, "notes": ["Charges from +4 to −2 were calculated, in a supercell of 72 atoms whose images lie 9.7 Å apart. There, at one mean-value k-point, away from Γ, VASP relaxed 30 defect structures with PBEsol, and then, with r²SCAN, the best at each charge that the defect held. A relaxation stops, often at its first step in the second functional, once it is predicted to gain under 4 meV more in the first or 8 meV in the second, and that gain is counted. One that runs out of steps may have up to 50 meV left. The size correction (after Kumagai and Oba) uses a static permittivity of 4.2 to 4.6 by axis.", "Each charge's spin was chosen at a k-point that splits degenerate levels, and in PBEsol unless another came close there, so a higher one may be the true one. Only its likeliest places were calculated, so a lower one may have been missed. Only the nearest neighbours are listed, so longer bonds may be left out.", "The remaining notes are on the crystal's structure and ground state.", "The gap in r²SCAN is typically 20 to 30% too narrow, by our tests."], "caution": "Some of these results are doubtful; see the notes after them.", "values": {"host_band_gap_eV": 7.77, "stable_charges": [4, 2, 0, -1, -2], "transition_levels": [{"charges": "+4/+2", "above_valence_band_eV": 1.36, "below_conduction_band_eV": 6.41}, {"charges": "+2/0", "above_valence_band_eV": 4.09, "below_conduction_band_eV": 3.68}, {"charges": "0/-1", "above_valence_band_eV": 5.5, "below_conduction_band_eV": 2.27}, {"charges": "-1/-2", "above_valence_band_eV": 6.33, "below_conduction_band_eV": 1.44}]}, "structure": {"cell": {"a": 13.786, "b": 4.867, "c": 8.708, "beta": 128.84}, "sites": [["Si", "4e", 0, 0.0317, 0.25], ["Si", "8f", 0.1666, 0.2518, 0.1533], ["O", "8f", 0.0638, 0.2249, 0.1853], ["O", "8f", 0.1059, 0.1607, 0.9315], ["O", "8f", 0.2121, 0.4331, 0.6867]], "relaxed_in": "r²SCAN", "starting_structure": "a measured one from the Crystallography Open Database"}, "ground_state": {"method": "r²SCAN", "program": "our DFT code", "energy_above_hull_meV_per_atom": 0, "magnetic_order": "none"}, "notes_on_the_results": {"notes": ["VASP then ran HSE06 on seven of the defect's structures and on the perfect cell, with the atoms held. Those are the states that were stable in r²SCAN or might become so, and the hybrid hasn't tested any other charge. The valence-band top is the perfect cell's highest level, moved by r²SCAN's step from its k-point to the true top, and the gap of 7.8 eV is HSE06's by our DFT code.", "As the Fermi level rises through the gap, the defect's charge goes from +4 to +2, then 0, then −1, then −2. (+4/+2) lies 1.36 eV above the valence-band top and 6.41 eV below the conduction-band bottom. It takes more than one electron at once (negative U), and there the charge +3 lies 0.20 eV higher. (+2/0) lies 4.09 eV above the valence-band top and 3.68 eV below the conduction-band bottom. It takes more than one electron at once (negative U), and there the charge +1 lies 0.14 eV higher. (0/−1) lies 5.50 eV above the valence-band top and 2.27 eV below the conduction-band bottom. (−1/−2) lies 6.33 eV above the valence-band top and 1.44 eV below the conduction-band bottom.", "Counting from the valence-band top, the study from r²SCAN's energies, in the same gap, has (+4/+2) at 1.40 eV; (+2/0) at 4.08 eV; (0/−1) at 5.39 eV; (−1/−2) at 6.39 eV.", "At a charge of +2, it has 3 O at 1.85 to 2.09 Å. At a charge of 0, it has 1 O at 1.66 Å, and one O atom has moved 1.3 Å off its site. At a charge of +4, it has 4 O at 1.67 Å. At a charge of −1, with one unpaired electron and 71% of the atoms' spin on one Si, it has 1 O at 1.65 Å, and one O atom has moved 2.2 Å off its site. At a charge of −2, it has 1 O at 1.74 Å, and one O atom has moved 2.2 Å off its site.", "At a charge of −2 at least one starting structure didn't settle, or rearranged the whole cell, and is left out.", "HSE06 often makes so wide a gap too narrow, by a few tenths of an eV or, in the widest, by over 2 eV, so levels may lie further from one edge or both than is given, and one just inside the true gap may be missed.", "Another form of this crystal is 2 meV per atom lower, so this one may be unstable to a distortion that this supercell can't hold."]}, "run_times": {"this_property": ["Our DFT code, r²SCAN single point (18 atoms, 45 k-points): 8 s on 4 vCPUs (AMD EPYC).", "Our DFT code, HSE06 single point with band energies (18 atoms, 30 k-points, bands at 1 k-point): 49 s on 16 vCPUs (AMD EPYC).", "Our DFT code, r²SCAN single point with band energies (18 atoms, 108 k-points, bands at 4 k-points): 11 s on 4 vCPUs (AMD EPYC).", "Our DFT code, r²SCAN DFPT Γ-point phonons, permittivity and Born charges with their ground state (18 atoms, 45 k-points, further k-points of its own for the field's response): 22 s on 16 vCPUs (AMD EPYC).", "pydefect, finite-size charge corrections, 36 runs: 2 to 5 s each on 4 vCPUs (Intel Xeon), summing to 92 s.", "Its runs, timed or not, include those on the perfect crystal, and the semilocal search for the defect's structures."]}}